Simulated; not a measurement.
{"formula": "NaCuO2", "space_group": "C2/m", "property": "spin–orbit splittings at the band edges", "method": {"name": "r²SCAN with spin–orbit coupling", "program": "dft", "known_error": "In our tests on 11 semiconductors with no atom heavier than tellurium, r²SCAN's split-off energies were typically 5% under the measured ones (in Carrier and Wei, arXiv:cond-mat/0403409), while its gaps are usually too narrow, and its spin splittings have had only one test against measurement (Sakano et al., arXiv:1205.3005)."}, "notes": ["The bands, and so the gap, were made self-consistent with spin–orbit coupling, with no atom moved.", "The crystal has an inversion, which with time reversal keeps every level twofold, so no band's spins are split.", "Coordinates of k are in the reciprocal axes of the conventional cell.", "The remaining notes are on the crystal's structure and ground state.", "In our tests on oxides and fluorides of Cu or Ag that is beyond divalent, the gap in r²SCAN was typically 45 to 65% narrower than HSE06's, which may itself be too wide."], "structure": {"cell": {"a": 6.387, "b": 2.729, "c": 6.167, "beta": 122.13}, "sites": [["Na", "2a", 0, 0, 0], ["Cu", "2d", 0, 0.5, 0.5], ["O", "4i", 0.1589, 0, 0.727]], "relaxed_in": "r²SCAN", "starting_structure": "a measured one from the Crystallography Open Database"}, "values": {"r²SCAN_gap_without_the_coupling_eV": 0.86, "r²SCAN_gap_with_the_coupling_eV": 0.86, "valence_top_at": "zone-boundary point k = (0, 0, 0.5)", "conduction_bottom_at": "near k = (0.01, 0.28, −0.5)", "valence_spin_splitting_meV": 0, "valence_spin_splitting_coefficient_α_eV_Å": 0, "conduction_spin_splitting_meV": 0, "conduction_spin_splitting_coefficient_α_eV_Å": 0}, "ground_state": {"method": "r²SCAN", "program": "dft", "energy_above_hull_meV_per_atom": 0, "magnetic_order": "none"}, "notes_on_the_results": {"notes": ["Without the coupling, neither edge is a threefold level that lies clear of the other bands, so no split-off energy is given."]}, "run_times": {"this_property": ["r²SCAN+SOC single point with band energies (4 atoms, 384 k-points, with a search for the band edges over many further k-points): 7 s on 16 vCPUs (AMD EPYC)."]}}